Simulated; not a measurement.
{"formula": "Hf3Ni7Si4", "space_group": "C2/m", "property": "Bader charges", "method": {"name": "r²SCAN, with Bader's analysis of the density", "program": "our DFT code", "known_error": "In our tests on over 100 crystals, our DFT code's and VASP's mean charges of an element differed by 0.01 e in the median, and by about 0.3 e at most, in perchlorates, where our DFT code's match a calculation with all the electrons."}, "notes": ["Sites are numbered by element in the order of the structure's list, and are given only where an element's atoms differ by 0.05 e or more.", "A Bader charge is not an oxidation state: in a salt it's usually smaller, and in an alloy it also counts how the atoms share the space.", "Our own script averages the atoms' charges, and gives any maximum of the density on a bond between two like atoms of a non-metal or metalloid to those atoms.", "Electrons between the atoms, as in an electride, count as an atom's unless the density has a maximum there.", "The values leave out spin–orbit coupling."], "structure": {"cell": {"a": 14.012, "b": 3.701, "c": 8.647, "beta": 125.58}, "sites": [["Hf", "2a", 0, 0, 0], ["Hf", "4i", 0.3214, 0, 0.3257], ["Ni", "2c", 0, 0, 0.5], ["Ni", "4i", 0.1652, 0, 0.4278], ["Ni", "4i", 0.311, 0, 0.9757], ["Ni", "4i", 0.4902, 0, 0.7044], ["Si", "4i", 0.1102, 0, 0.8281], ["Si", "4i", 0.3409, 0, 0.7379]], "relaxed_in": "r²SCAN", "starting_structure": "a calculated one from the Alexandria database"}, "values": {"mean_charges_e": {"Hf": 1.71, "Ni": -0.56, "Si": -0.29}, "charges_of_unlike_sites_e": {"Hf1": 1.65, "Hf2": 1.74, "Ni1": -0.61, "Ni2": -0.53, "Ni3": -0.61, "Ni4": -0.53, "Si1": -0.12, "Si2": -0.46}, "mean_basin_volumes_Å3": {"Hf": 12.8, "Ni": 12.7, "Si": 13.8}}, "ground_state": {"method": "r²SCAN", "program": "our DFT code", "energy_above_hull_meV_per_atom": 53, "magnetic_order": "none"}, "run_times": {"this_property": ["Our DFT code, r²SCAN single point with Bader charges (14 atoms, 540 k-points): 49 s on 16 vCPUs (AMD EPYC)."]}}